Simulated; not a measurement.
{"formula": "Sn6As2TeSe3", "space_group": "C2/m", "property": "band gap", "method": {"name": "HSE06, without phonons or spin–orbit coupling, but for the values that name the coupling", "program": "dft", "known_error": "In our tests HSE06 closed several narrow gaps, of up to 0.3 eV, and an optical one of 0.75 eV. A zero can also be false where the real crystal has a lower symmetry."}, "notes": ["The calculation keeps the crystal's symmetry, so it could miss a gap that needs orbitals or charges to order, or atoms to pair."], "values": {"band_gap_eV": 0.0, "band_gap_with_spin_orbit_eV": 0.0}, "structure": {"cell": {"a": 18.421, "b": 4.167, "c": 8.449, "beta": 103.26}, "sites": [["Sn", "4i", 0.1738, 0, 0.0972], ["Sn", "4i", 0.1737, 0, 0.5746], ["Sn", "4i", 0.4948, 0, 0.7337], ["As", "4i", 0.3334, 0, 0.6654], ["Te", "2a", 0, 0, 0], ["Se", "2c", 0, 0, 0.5], ["Se", "4i", 0.334, 0, 0.1652]], "relaxed_in": "r²SCAN+rVV10", "starting_structure": "a calculated one from the Alexandria database"}, "ground_state": {"method": "r²SCAN+rVV10", "program": "dft", "energy_above_hull_meV_per_atom": 67, "band_gap_eV": 0.0, "band_gap_with_spin_orbit_eV": 0.0, "magnetic_order": "none"}, "notes_on_the_results": {"notes": ["When HSE06 is made self-consistent with spin–orbit coupling, there is still no gap."]}, "run_times": {"this_property": ["HSE06 single point with band energies (12 atoms, 80 k-points, bands at 13 k-points): 50 s on 32 vCPUs (Intel Xeon).", "r²SCAN+SOC single point with band energies (12 atoms, 96 k-points, with a search for the band edges over many further k-points): 49 s on 16 vCPUs (Intel Xeon).", "HSE06+SOC single point with band energies (12 atoms, 80 k-points, bands at 4 k-points): 15 min on 16 vCPUs (Intel Xeon).", "r²SCAN single point (12 atoms, 36 k-points): 15 s on 4 vCPUs (Intel Xeon).", "r²SCAN single point (12 atoms, 288 k-points): 12 s on 16 vCPUs (Intel Xeon).", "r²SCAN single point with band energies (12 atoms, 160 k-points, bands at 225 k-points): 9 s on 16 vCPUs (AMD EPYC).", "Together these used 4.7 vCPU-hours."]}}